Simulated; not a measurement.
{"material": "amorphous SiO₂/largely crystalline HfO₂ with an oxide layer of 50% Nd and 50% P", "family": "dipole layers between amorphous silica and largely crystalline hafnia", "design": {"dopant": "Nd", "codopant": "P", "share": 50}, "added_cations_1e14_per_cm2": {"Nd": 3.63, "P": 3.63}, "method": "Learned potentials made this structure. NEP89 quenched the two films, and PET-MAD relaxed them, and then, with every mass set to 25 u, melted the middle of the stack at 5000 K, held it at 3200 K for 4.5 ps, cooled it to 1400 K in 9 ps and then to 100 K, and relaxed it. r²SCAN in our DFT code at 500 eV (PAW, Γ point, dipole correction) then relaxed it for up to 12 steps, towards 0.12 eV/Å. Atoms tagged 0 stayed where the potentials put them, and those tagged 2 moved as one body. The undoped stacks' and crystalline oxides' values were calculated beforehand in our DFT code, with the same PAW files. A threshold shift is the vacuum step of a blank, which is the same stack with a layer of HfO₂, less this stack's. The learned potential is poor for open 4f shells, so it melted La in place of Nd, and only the DFT relaxation tells the two apart. There Nd is trivalent, with its 4f electrons held in the core, so their levels are left out of the gap. In trials with P alone, no chain of bonds joined the silica to the hafnia in 3 of 16 cells. The shift of such a cell is that of two separate faces with the oxide between them, and not of a bonded gate stack.", "check_against_measurements": "This method missed its check: for six elements, differences between mean shifts were 0.32 V off, where 0.25 was allowed and predicting no change gives 0.44. That supports a large change's direction, and not its size. The other quantities are unchecked. No measured shift was compared for Nd. No measured shift was compared for P.", "limits": "There is no silicon channel, gate metal or fixed charge, and the layer was put at the interface by hand. The potentials have no explicit long-range electrostatics. PET-MAD's energies favour large dipoles more than r²SCAN's do, so it probably exaggerates differences between layers. The slab's free faces can set its gap. The melt's height is fixed by an assumed volume for each oxide, which the added thickness mostly repeats.", "note": "This is one small glass. Its step scatters from glass to glass by 0.6 to 1.2 V, depending on the layer, so only the mean of many is a prediction. A state's shares are as our DFT code divides it among the atoms, and another division would give other shares.", "caution": "Some of these results are doubtful; see the notes after them.", "zero_of_the_shifts": "The blank only adds HfO₂ to HfO₂, which should shift nothing, yet its vacuum step lies 0.26 ± 0.05 V from that of the stack with no layer, for an unknown cause. So the zero of these shifts is unsure by about that much, and those from the blank were mostly more negative than the measured ones.", "threshold_shift_of_all_cells_V": {"mean": -0.519, "standard_error": 0.081, "cells": 128, "mean_from_the_stack_with_no_layer": -0.254}, "r2SCAN": {"vacuum_step_hafnia_less_silica_eV": -2.615, "slab_gap_eV": 3.201, "highest_filled_state_shares": {"O": 0.96, "Si": 0.04, "Hf": 0.0, "P": 0.0, "Nd": 0.0}, "lowest_empty_state_shares": {"O": 0.4, "Si": 0.0, "Hf": 0.6, "P": 0.0, "Nd": 0.0}, "threshold_shift_V": 0.997, "largest_force_left_eV_per_angstrom": 0.073, "dopants": {"Nd": {"effective_coordination_number": 5.27, "oxygen_bond_angstrom": 2.411, "share_of_its_oxygens_on_Si": 0.32, "share_of_its_oxygens_on_Hf": 0.37}, "P": {"effective_coordination_number": 3.86, "oxygen_bond_angstrom": 1.545, "share_of_its_oxygens_on_Si": 0.13, "share_of_its_oxygens_on_Hf": 0.33}}, "Si_O_Si_bridges": 46, "oxygens_on_one_Si": 5, "O_O_bonds": 0}, "structure_from_the_learned_potentials": {"cell_angstrom": [10.5, 10.5, 30.0], "elements": "O O O O O O Si Si O Si Si O Si Si O O O Si O O O O O Si O Si O O O O O O Si O O Si Si Si O Si O O O O Si O O O Si O O Si Si Si O Si O O O Si O Si O O O Si O O O Si O O O Hf O Hf O O Hf O O O O O Hf Hf O O O O O O Hf O Hf O O O O Hf O O O O O O Hf Hf Hf Hf O O Hf O O O Hf Hf O O O Hf O O O Hf Hf Hf O Hf O O O Hf Hf O O Hf O O O O O Hf O P O Nd O O O O O O O O O O O Nd P Nd O O P P O Nd", "tags": "010010110101110000001111100001100101110110010101000011100010001111111111211221122212122212112112111122211112121122222122212122222121121112112111111111111111111111111111", "positions_angstrom": [[6.141, 8.973, 7.416], [9.628, 3.908, 10.752], [9.391, 1.949, 9.176], [10.166, 5.298, 6.37], [0.604, 7.666, 10.015], [6.963, 2.756, 8.528], [8.379, 3.283, 9.533], [9.943, 10.221, 12.496], [1.742, 6.793, 5.598], [4.779, 8.828, 10.535], [8.683, 5.002, 6.976], [9.05, 0.231, 11.25], [6.723, 2.853, 12.33], [1.59, 2.012, 13.296], [5.403, 3.307, 6.57], [3.148, 7.397, 7.774], [1.824, 9.548, 8.099], [3.17, 6.574, 6.37], [3.683, 3.306, 8.548], [4.172, 9.455, 9.165], [6.363, 8.61, 10.962], [7.816, 2.195, 13.371], [8.662, 7.28, 11.473], [3.263, 3.501, 10.076], [4.317, 7.23, 10.414], [0.199, 6.823, 6.12], [8.494, 9.266, 6.692], [4.538, 7.1, 5.641], [6.724, 8.22, 5.12], [3.408, 2.008, 10.687], [5.547, 1.724, 12.216], [7.877, 6.436, 6.754], [0.592, 8.653, 8.686], [1.778, 4.156, 10.208], [10.077, 9.801, 9.169], [9.045, 0.437, 9.621], [10.308, 7.378, 11.408], [5.336, 5.538, 13.537], [7.638, 0.006, 8.93], [7.035, 7.199, 11.489], [0.82, 6.765, 15.893], [3.407, 5.007, 6.621], [8.854, 4.558, 8.549], [0.458, 5.919, 11.948], [5.357, 8.448, 6.059], [6.114, 4.182, 13.099], [4.016, 9.436, 6.401], [3.131, 2.32, 17.431], [8.147, 7.855, 5.91], [7.968, 3.675, 6.29], [6.979, 1.038, 6.582], [7.304, 10.127, 7.403], [4.102, 1.109, 11.853], [5.091, 5.819, 9.988], [7.074, 0.479, 15.335], [4.506, 4.257, 7.537], [0.11, 7.644, 7.522], [5.345, 5.358, 8.45], [6.285, 6.809, 12.927], [3.329, 9.028, 7.849], [9.567, 7.525, 5.142], [6.842, 2.643, 6.918], [7.359, 3.14, 10.9], [8.934, 10.226, 13.795], [4.236, 9.991, 11.581], [8.242, 1.08, 14.441], [4.296, 4.601, 10.718], [0.558, 0.842, 12.865], [6.612, 5.995, 10.512], [0.542, 4.335, 11.249], [0.078, 8.719, 12.336], [3.069, 1.383, 13.075], [10.348, 3.59, 24.878], [3.346, 9.428, 19.391], [4.852, 8.175, 19.735], [10.347, 10.28, 23.352], [5.097, 9.162, 23.065], [6.838, 5.228, 21.238], [5.185, 6.498, 20.775], [5.096, 6.44, 22.866], [5.098, 3.91, 23.056], [6.845, 3.591, 24.875], [0.101, 2.557, 20.423], [8.597, 9.165, 23.06], [5.124, 1.485, 20.729], [6.847, 5.029, 23.346], [10.349, 6.396, 24.818], [10.345, 1.147, 24.829], [1.518, 0.164, 19.125], [1.596, 9.16, 23.061], [10.27, 5.183, 21.075], [5.107, 5.128, 19.287], [1.596, 7.688, 24.449], [3.341, 0.006, 21.187], [3.553, 3.816, 18.68], [8.598, 3.915, 23.064], [8.712, 0.04, 19.326], [10.369, 7.713, 20.941], [8.509, 2.828, 19.237], [6.86, 9.237, 19.586], [5.104, 1.189, 22.868], [8.597, 6.442, 22.863], [3.344, 8.836, 24.88], [6.852, 0.057, 21.18], [5.445, 2.684, 18.832], [5.099, 0.172, 19.24], [6.87, 3.981, 19.587], [1.597, 2.441, 24.454], [8.595, 6.666, 20.713], [5.096, 7.689, 24.452], [0.24, 8.603, 17.583], [6.815, 2.567, 21.052], [10.349, 5.027, 23.346], [3.347, 6.394, 24.822], [1.601, 6.437, 22.864], [10.345, 8.837, 24.876], [3.347, 10.274, 23.351], [10.297, 9.175, 19.546], [6.846, 6.397, 24.82], [6.847, 8.838, 24.878], [8.598, 1.195, 22.868], [1.622, 1.36, 20.783], [1.599, 3.908, 23.06], [8.556, 8.098, 19.25], [3.348, 3.588, 24.877], [3.348, 5.026, 23.347], [8.596, 7.692, 24.448], [5.098, 2.443, 24.45], [3.349, 1.146, 24.821], [8.68, 1.445, 20.71], [1.593, 1.188, 22.871], [6.879, 7.722, 21.026], [3.343, 5.674, 21.249], [6.847, 10.28, 23.353], [10.125, 4.172, 19.107], [10.415, 0.064, 21.234], [8.384, 5.304, 19.198], [8.597, 2.442, 24.455], [5.586, 5.976, 15.171], [1.769, 4.629, 19.292], [6.851, 1.148, 24.829], [2.054, 7.976, 19.72], [7.85, 3.306, 16.576], [1.502, 6.297, 20.654], [5.563, 7.108, 17.278], [3.512, 9.031, 15.86], [3.463, 9.578, 17.336], [5.603, 1.05, 17.036], [3.826, 5.157, 16.851], [4.854, 9.459, 15.312], [2.283, 9.596, 15.215], [8.944, 7.243, 16.477], [1.159, 3.454, 12.562], [9.44, 1.744, 15.419], [6.727, 9.6, 17.596], [0.053, 6.171, 18.206], [3.315, 2.535, 20.398], [3.507, 7.408, 15.858], [3.738, 5.466, 13.513], [1.427, 1.039, 16.626], [10.373, 7.169, 17.024], [7.132, 8.44, 15.766], [9.814, 4.265, 15.152], [10.35, 3.103, 17.282], [9.271, 3.224, 16.098], [4.646, 6.351, 16.381], [1.625, 2.506, 14.837], [1.582, 5.092, 14.514]]}, "structure_after_r2SCAN": {"cell_angstrom": [10.5, 10.5, 30.0], "elements": "O O O O O O Si Si O Si Si O Si Si O O O Si O O O O O Si O Si O O O O O O Si O O Si Si Si O Si O O O O Si O O O Si O O Si Si Si O Si O O O Si O Si O O O Si O O O Si O O O Hf O Hf O O Hf O O O O O Hf Hf O O O O O O Hf O Hf O O O O Hf O O O O O O Hf Hf Hf Hf O O Hf O O O Hf Hf O O O Hf O O O Hf Hf Hf O Hf O O O Hf Hf O O Hf O O O O O Hf O P O Nd O O O O O O O O O O O Nd P Nd O O P P O Nd", "tags": "010010110101110000001111100001100101110110010101000011100010001111111111211221122212122212112112111122211112121122222122212122222121121112112111111111111111111111111111", "positions_angstrom": [[6.141, 8.973, 7.416], [9.676, 3.913, 10.737], [9.391, 1.949, 9.176], [10.166, 5.298, 6.37], [0.652, 7.666, 10.01], [6.963, 2.756, 8.528], [8.388, 3.28, 9.514], [10.0, 10.227, 12.472], [1.742, 6.793, 5.598], [4.843, 8.836, 10.506], [8.683, 5.002, 6.976], [9.075, 0.23, 11.25], [6.799, 2.869, 12.32], [1.667, 2.011, 13.245], [5.403, 3.307, 6.57], [3.148, 7.397, 7.774], [1.824, 9.548, 8.099], [3.17, 6.574, 6.37], [3.683, 3.306, 8.548], [4.172, 9.455, 9.165], [6.442, 8.613, 10.88], [7.926, 2.225, 13.332], [8.728, 7.272, 11.441], [3.313, 3.509, 10.081], [4.379, 7.237, 10.424], [0.199, 6.823, 6.12], [8.494, 9.266, 6.692], [4.538, 7.1, 5.641], [6.724, 8.22, 5.12], [3.489, 2.019, 10.688], [5.622, 1.738, 12.247], [7.877, 6.436, 6.754], [0.592, 8.653, 8.686], [1.832, 4.167, 10.203], [10.077, 9.801, 9.169], [9.047, 0.435, 9.618], [10.37, 7.376, 11.402], [5.433, 5.572, 13.469], [7.638, 0.006, 8.93], [7.106, 7.207, 11.416], [0.96, 6.779, 15.716], [3.407, 5.007, 6.621], [8.854, 4.558, 8.549], [0.526, 5.917, 11.95], [5.357, 8.448, 6.059], [6.213, 4.201, 13.095], [4.016, 9.436, 6.401], [3.289, 2.29, 17.253], [8.147, 7.855, 5.91], [7.968, 3.675, 6.29], [6.979, 1.038, 6.582], [7.304, 10.127, 7.403], [4.194, 1.113, 11.84], [5.129, 5.821, 9.984], [7.161, 0.526, 15.293], [4.506, 4.257, 7.537], [0.11, 7.644, 7.522], [5.345, 5.358, 8.45], [6.368, 6.841, 12.862], [3.329, 9.028, 7.849], [9.567, 7.525, 5.142], [6.842, 2.643, 6.918], [7.396, 3.156, 10.881], [9.014, 10.235, 13.792], [4.343, 10.003, 11.565], [8.336, 1.112, 14.407], [4.351, 4.601, 10.728], [0.626, 0.846, 12.821], [6.665, 5.987, 10.47], [0.585, 4.336, 11.227], [0.124, 8.72, 12.328], [3.142, 1.37, 13.049], [10.511, 3.65, 24.658], [3.493, 9.477, 19.211], [4.953, 8.203, 19.586], [10.509, 10.341, 23.132], [5.26, 9.222, 22.845], [7.017, 5.259, 21.004], [5.349, 6.51, 20.551], [5.259, 6.5, 22.646], [5.26, 3.971, 22.836], [7.008, 3.651, 24.655], [0.266, 2.622, 20.262], [8.759, 9.226, 22.839], [5.297, 1.544, 20.516], [7.009, 5.089, 23.126], [10.512, 6.457, 24.597], [10.507, 1.207, 24.609], [1.67, 0.252, 18.901], [1.758, 9.221, 22.84], [10.44, 5.236, 20.867], [5.263, 5.122, 19.086], [1.759, 7.748, 24.229], [3.478, 0.055, 20.985], [3.714, 3.823, 18.455], [8.76, 3.976, 22.843], [8.873, 0.077, 19.138], [10.527, 7.749, 20.765], [8.712, 2.862, 19.04], [7.03, 9.277, 19.396], [5.267, 1.25, 22.648], [8.759, 6.503, 22.643], [3.506, 8.897, 24.66], [7.007, 0.116, 20.981], [5.615, 2.684, 18.571], [5.243, 0.197, 19.072], [7.051, 3.998, 19.312], [1.759, 2.502, 24.234], [8.756, 6.698, 20.493], [5.259, 7.75, 24.232], [0.426, 8.684, 17.373], [6.977, 2.625, 20.813], [10.512, 5.087, 23.126], [3.51, 6.454, 24.601], [1.764, 6.498, 22.643], [10.508, 8.898, 24.656], [3.509, 10.335, 23.131], [10.482, 9.192, 19.358], [7.009, 6.457, 24.6], [7.01, 8.899, 24.658], [8.76, 1.256, 22.648], [1.785, 1.429, 20.571], [1.761, 3.969, 22.839], [8.736, 8.148, 19.063], [3.511, 3.648, 24.656], [3.51, 5.087, 23.126], [8.759, 7.753, 24.228], [5.261, 2.503, 24.23], [3.512, 1.206, 24.601], [8.856, 1.487, 20.496], [1.756, 1.249, 22.651], [7.031, 7.749, 20.798], [3.496, 5.73, 21.033], [7.01, 10.341, 23.133], [10.298, 4.227, 18.907], [10.593, 0.108, 21.021], [8.553, 5.346, 18.975], [8.76, 2.503, 24.235], [5.708, 6.048, 15.079], [1.933, 4.656, 19.079], [7.014, 1.208, 24.608], [2.152, 8.069, 19.522], [8.074, 3.495, 16.498], [1.661, 6.346, 20.418], [5.67, 7.18, 17.16], [3.631, 9.094, 15.686], [3.646, 9.688, 17.153], [5.567, 0.97, 16.872], [3.92, 5.232, 16.713], [4.969, 9.493, 15.108], [2.385, 9.666, 15.088], [9.096, 7.368, 16.293], [1.225, 3.451, 12.524], [9.551, 1.776, 15.362], [6.826, 9.593, 17.443], [0.211, 6.276, 18.046], [3.487, 2.586, 20.2], [3.613, 7.484, 15.742], [3.839, 5.487, 13.469], [1.526, 1.041, 16.499], [10.527, 7.248, 16.828], [7.228, 8.486, 15.608], [9.99, 4.28, 14.958], [10.576, 3.156, 17.109], [9.454, 3.297, 15.961], [4.751, 6.427, 16.262], [1.729, 2.533, 14.774], [1.69, 5.076, 14.363]]}, "notes_on_the_results": {"known_limit": "Where our DFT code holds a lanthanide's 4f shell in the core, it uses pslibrary's PAW files with an added f projector. That projector was set by agreement with VASP, so a repeat in VASP isn't wholly independent. "}, "run_times": ["melt and quench of 2 cells with the learned potential PET-MAD, 64 runs (168 atoms): 2,090 to 5,038 s each on 4 vCPUs (AMD EPYC, Intel Xeon).", "r²SCAN relaxation in our DFT code, 128 runs (168 atoms): 156 to 801 s each on 16 vCPUs (AMD EPYC, Intel Xeon).", "HSE06 single point in our DFT code, 4 runs (168 atoms): 459 to 855 s each on 16 vCPUs (AMD EPYC, Intel Xeon)."]}